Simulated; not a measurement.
{"formula": "BaTi2As2O", "space_group": "P4/mmm", "property": "surface energy and work function", "of": {"face": "(1 0 0)", "terminations": ["BaTiO, with TiAs2 at 2.02 Å beneath it as cut", "TiAs2, with BaTiO at 2.02 Å beneath it as cut"]}, "method": {"name": "r²SCAN on a slab", "program": "dft", "known_error": "In our r²SCAN tests on four faces of Fe and Ni, work functions were 0.25 to 1.0 eV too low, and Fe's mean surface energy matched measurement; other magnets' are untested."}, "notes": ["Those differ slightly, which adds to the error of any difference between the runs, and can by itself fail a check.", "The slab was started in the crystal's magnetic order, and no other was tried at the face.", "The surface stress is rough: in our test on one face of a metal, it went from 0.8 to 1.9 N/m with the mesh and the thickness.", "The moments are sizes, for each element's outermost atoms, however deep those lie. Each is within a sphere whose radius is about 0.4 of its atom's shortest bond, so a change in that bond at the face changes the value by that alone.", "The cut breaks 13.4 Ba–As (3.44 to 3.45 Å), 6.7 Ti–As (2.68 to 2.71 Å), 6.7 Ti–Ti (2.82 to 2.89 Å) and 3.3 Ti–O (2.02 Å) bonds per nm², for the two new faces together.", "The slab's two sides differ, so its energy and stress are their means, and any pair of numbers is in the order of the terminations.", "The slab is bare and stoichiometric. A learned potential (PET-OMat) chose its cut and starting positions, from which r²SCAN relaxed it, with its middle held. A reconstruction may have been missed, and no other thickness was tried.", "The remaining notes are on the crystal's structure and ground state.", "r²SCAN can give a metal moments that are too large, or that the real one lacks, and can choose the wrong order."], "caution": "Some of these results are doubtful; see the notes after them.", "values": {"mean_surface_energy_J_per_m2": 1.26, "work_function_eV": [2.69, 4.59], "mean_tensile_surface_stress_averaged_over_directions_N_per_m": 0.7, "outer_atoms_move_out_from_slab_middle_A": [{"Ti": -0.1, "O": 0.08, "Ba": -0.18}, {"As": {"least": -0.07, "greatest": 0.33}, "Ti": -0.13}], "moment_within_spheres_of_topmost_atoms_μB": [{"Ti": 0.68}, {"Ti": 0.1}], "their_moment_within_spheres_in_the_crystal_μB": [{"Ti": 0.44}, {"Ti": 0.44}]}, "structure": {"cell": {"a": 4.043, "c": 7.396}, "sites": [["Ba", "1a", 0, 0, 0], ["Ti", "2e", 0, 0.5, 0.5], ["As", "2h", 0.5, 0.5, 0.2591], ["O", "1b", 0, 0, 0.5]], "relaxed_in": "r²SCAN", "starting_structure": "a calculated one from the Materials Project", "slab": {"atoms": 72, "thickness_A": 12.1, "surface_cell": {"a": 8.09, "b": 14.79, "gamma": 90.0}}}, "ground_state": {"method": "r²SCAN", "program": "dft", "energy_above_hull_meV_per_atom": 0, "magnetic_order": "antiferromagnetic"}, "notes_on_the_results": {"notes": ["Relaxing forms new As–As bonds of 2.48 Å.", "The final run leaves forces of up to 0.22 eV/Å, so the slab isn't fully relaxed.", "Another cut of this face gives 1.08 J/m².", "The remaining notes are on the crystal's structure and ground state.", "In its magnetic order, a distortion shifts atoms by up to 0.03 Å, which is averaged out in the structure that is given.", "The ground state's bands, in r²SCAN, touch or overlap only slightly, and that functional can close a real gap."]}, "run_times": {"this_property": ["The learned potential PET-OMat, first guess at the structure, which DFT may not use (24 atoms): 11 s on 4 vCPUs (AMD EPYC).", "The learned potential PET-OMat, screening and relaxations of candidate slabs, 3 runs (at most 96 atoms): from 65 s to 3.1 min (both of those: 1 face) on 16 vCPUs, summing to 6.6 min.", "r²SCAN relaxation in a fixed cell, 4 runs (spin-polarised, cell with vacuum): from 51 s (48 atoms, 25 k-points, 4 steps) to 10 min (72 atoms, 15 k-points, 14 steps) on 16 vCPUs (AMD EPYC), summing to 22 min.", "r²SCAN single point, 6 runs (spin-polarised): from 52 s (48 atoms, 49 k-points, cell with vacuum) to 17 min (72 atoms, 28 k-points, cell with vacuum) on 16 vCPUs (AMD EPYC), summing to 29 min.", "r²SCAN single point (24 atoms, 476 k-points, spin-polarised): 45 min on 16 vCPUs (AMD EPYC).", "Together these used 28 vCPU-hours.", "These runs were for 4 cuts of its faces together."]}}